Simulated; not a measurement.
{"formula": "MgPtSi", "space_group": "Pnma", "property": "plasma frequency and Fermi velocity", "method": {"name": "r²SCAN", "program": "The DFT code and BoltzTraP2 26.3.1", "known_error": "In our tests on 28 metals, its plasma frequencies missed the measured ones by 13% in the median and were mostly too high, most of all in the magnets Fe and FeSn, at 1.7 and 2.6 times the measured."}, "notes": ["BoltzTraP2 interpolated the bands from 470 irreducible k-points. The sums over the Fermi surface are at 300 K, without spin–orbit coupling. The plasma frequency is Drude's, unscreened. All electrons are taken to have one mean free path λ, which isn't calculated. Correlations that make electrons heavier are left out.", "The remaining notes are on the crystal's structure and ground state.", "A crystal with this formula and space group has been made, but this one began from another, predicted structure, and needn't have the same arrangement of atoms."], "structure": {"cell": {"a": 6.422, "b": 4.005, "c": 7.459}, "sites": [["Mg", "4c", 0.0275, 0.25, 0.167], ["Pt", "4c", 0.2868, 0.25, 0.8648], ["Si", "4c", 0.1573, 0.25, 0.5554]], "relaxed_in": "r²SCAN", "starting_structure": "a calculated one from the Alexandria database"}, "values": {"plasma_frequency_eV": 5.18, "rms_fermi_velocity_1e5_m_per_s": 7.63, "resistivity_times_mean_free_path_1e-16_ohm_m2": 15.0, "lowest_plasma_frequency_eV": 4.44, "highest_plasma_frequency_eV": 5.65, "resistivity_times_mean_free_path_along_best_axis_1e-16_ohm_m2": 12.3, "resistivity_times_mean_free_path_along_worst_axis_1e-16_ohm_m2": 19.4}, "ground_state": {"method": "r²SCAN", "program": "dft", "energy_above_hull_meV_per_atom": 5, "magnetic_order": "none"}, "notes_on_the_results": {"notes": ["The plasma frequency is 5.65 eV along b, 5.38 along c and 4.44 along a, with a root mean square of 5.18. On their own k-mesh, these sums have 0.28 states per eV and atom at the Fermi level.", "The resistivity times λ is 12.3 × 10⁻¹⁶ Ω m² along b, 14.8 along c and 19.4 along a, with a harmonic mean of 15.0."]}, "run_times": {"this_property": ["r²SCAN single point with band energies, 5 runs (12 atoms, 224 k-points): from 7 s (bands at 81 k-points) to 16 s (bands at 320 k-points) on 16 vCPUs, summing to 55 s.", "BoltzTraP2, band interpolation and Boltzmann transport, 3 runs (12 atoms, 6 bands): from 12 s (81 irreducible k-points) to 13 s (196 irreducible k-points) on 4 vCPUs (AMD EPYC), summing to 37 s.", "Together these used 17 vCPU-minutes."]}}